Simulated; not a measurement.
{"formula": "C14H14N2O2S2", "space_group": "P-1", "property": "spin–orbit splittings at the band edges", "method": {"name": "r²SCAN with spin–orbit coupling", "program": "dft", "known_error": "In our tests on 11 semiconductors with no atom heavier than tellurium, r²SCAN's split-off energies were typically 5% under the measured ones (in Carrier and Wei, arXiv:cond-mat/0403409), while its gaps are usually too narrow, and its spin splittings have had only one test against measurement (Sakano et al., arXiv:1205.3005)."}, "notes": ["The bands, and so the gap, were made self-consistent with spin–orbit coupling, with no atom moved.", "The crystal has an inversion, which with time reversal keeps every level twofold, so no band's spins are split.", "Coordinates of k are in the reciprocal axes of the conventional cell.", "The remaining notes are on the crystal's structure and ground state.", "In a crystal of molecules, the gap in r²SCAN+rVV10 was typically 35 to 45% narrower than by G₀W₀ in our tests."], "structure": {"cell": {"a": 7.502, "b": 9.677, "c": 10.719, "alpha": 105.62, "beta": 104.47, "gamma": 99.51}, "sites": [["C", "2i", -0.0059, 0.4775, 0.3235], ["C", "2i", 0.0084, 0.2385, 0.9353], ["C", "2i", 0.0407, 0.2401, 0.5544], ["C", "2i", 0.076, 0.0346, 0.7836], ["C", "2i", 0.0831, 0.0615, 0.2154], ["C", "2i", 0.1209, 0.1845, 0.8587], ["C", "2i", 0.134, 0.741, 0.43], ["C", "2i", 0.1506, 0.8587, 0.0646], ["C", "2i", 0.1499, 0.5979, 0.3714], ["C", "2i", 0.1799, 0.4997, 0.6634], ["C", "2i", 0.1985, 0.359, 0.6008], ["C", "2i", 0.1969, 1.0083, 0.139], ["C", "2i", 0.3003, 0.8702, 0.4702], ["C", "2i", 0.3578, 0.7024, 0.9969], ["H", "2i", 0.0074, 0.3672, 0.2774], ["H", "2i", 0.054, 0.13, 0.5061], ["H", "2i", 0.0435, 0.3549, 0.9949], ["H", "2i", 0.1654, 0.9928, 0.7248], ["H", "2i", 0.1218, 0.178, 0.2752], ["H", "2i", 0.244, 0.2595, 0.8568], ["H", "2i", 0.2763, 0.852, 0.9095], ["H", "2i", 0.2856, 0.5798, 0.3627], ["H", "2i", 0.2845, 0.9692, 0.5402], ["H", "2i", 0.334, 0.344, 0.5891], ["H", "2i", 0.3214, 0.0816, 0.1376], ["H", "2i", 0.3151, 0.8953, 0.3791], ["H", "2i", 0.4321, 0.8456, 0.5187], ["H", "2i", 0.4851, 0.4266, 0.0854], ["O", "2i", 0.3276, 0.7846, 0.7368], ["O", "2i", 0.4663, 0.3879, 0.3113], ["N", "2i", 0.2647, 0.8068, 0.9834], ["N", "2i", 0.4509, 0.658, 0.9026], ["S", "2i", 0.3752, 0.6316, 0.1246], ["S", "2i", 0.3811, 0.6486, 0.7384]], "relaxed_in": "r²SCAN+rVV10", "starting_structure": "a measured one from the Crystallography Open Database"}, "values": {"r²SCAN_gap_without_the_coupling_eV": 3.15, "r²SCAN_gap_with_the_coupling_eV": 3.15, "valence_top_at": "zone-boundary point k = (0, 0.5, −0.5)", "conduction_bottom_at": "near k = (0.21, 0.25, −0.54)", "valence_spin_splitting_meV": 0, "valence_spin_splitting_coefficient_α_eV_Å": 0, "conduction_spin_splitting_meV": 0, "conduction_spin_splitting_coefficient_α_eV_Å": 0}, "ground_state": {"method": "r²SCAN+rVV10", "program": "dft", "energy_above_hull_meV_per_atom": 210, "magnetic_order": "none"}, "notes_on_the_results": {"notes": ["Without the coupling, neither edge is a threefold level that lies clear of the other bands, so no split-off energy is given.", "The remaining notes are on the crystal's structure and ground state.", "Its volume ends 8% smaller than in the measured structure from which it began. The calculation leaves out thermal and zero-point expansion."]}, "run_times": {"this_property": ["r²SCAN single point, 2 runs (68 atoms): 8 s (18 k-points) and 14 s (60 k-points) on 16 vCPUs (AMD EPYC).", "r²SCAN single point with band energies, 2 runs (68 atoms, 18 k-points): 20 s (bands at 85 k-points) and 43 s (bands at 47 k-points) on 16 vCPUs.", "r²SCAN+SOC single point with band energies (68 atoms, 18 k-points, with a search for the band edges over many further k-points): 27 s on 16 vCPUs (AMD EPYC).", "Together these used 30 vCPU-minutes."]}}